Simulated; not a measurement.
{"formula": "Sr4AsS2Cl", "space_group": "I4/mmm", "property": "band gap", "method": {"name": "HSE06, without phonons or spin–orbit coupling, but for the values that name the coupling", "program": "dft", "known_error": "In our tests on 150 semiconductors to which it gave 1 to 4 eV, HSE06 missed the measured gap by 0.3 eV on average, and was up to about 1 eV too narrow in ionic ones."}, "notes": ["In our tests on 16 gaps under 4 eV, HSE06 with the coupling was 0.2 eV narrower than measured on average, and it can be 1 eV narrower in an ionic crystal.", "Coordinates of k are in the reciprocal axes of the conventional cell."], "structure": {"cell": {"a": 6.095, "c": 12.298}, "sites": [["Sr", "4c", 0, 0.5, 0], ["Sr", "4e", 0, 0, 0.2421], ["As", "2a", 0, 0, 0], ["S", "4d", 0, 0.5, 0.25], ["Cl", "2b", 0, 0, 0.5]], "relaxed_in": "r²SCAN+rVV10", "starting_structure": "a calculated one from the Alexandria database"}, "values": {"band_gap_eV": 1.86, "gap_type": "indirect, but nearly direct", "valence_top_at": "zone-boundary point k = (0, 0, 1)", "conduction_bottom_at": "Γ", "least_direct_gap_eV": 1.88, "least_direct_gap_at": "zone-boundary point k = (0, 0, 1)", "band_gap_with_spin_orbit_eV": 1.81}, "ground_state": {"method": "r²SCAN+rVV10", "program": "dft", "energy_above_hull_meV_per_atom": 16, "band_gap_eV": 1.41, "magnetic_order": "none"}, "notes_on_the_results": {"notes": ["The gap with spin–orbit coupling is HSE06's, less the 0.05 eV that the coupling takes from the gap in r²SCAN on this structure."]}, "run_times": {"this_property": ["HSE06 single point with band energies (8 atoms, 75 k-points, bands at 3 k-points): 10 s on 16 vCPUs (Intel Xeon).", "r²SCAN single point, 2 runs (8 atoms): 7 s (36 k-points) and 13 s (200 k-points) on 4 vCPUs (Intel Xeon).", "r²SCAN single point with band energies, 2 runs (8 atoms, 36 k-points): 8 s (bands at 19 k-points) and 12 s (bands at 49 k-points) on 4 vCPUs (Intel Xeon).", "r²SCAN+SOC single point with band energies (8 atoms, 36 k-points, with a search for the band edges over many further k-points): 8 s on 16 vCPUs (Intel Xeon).", "Together these used 7.5 vCPU-minutes.", "Of these, the runs added for a study of the band edges with spin–orbit coupling (methods run: r²SCAN, r²SCAN+SOC) used 4.8 vCPU-minutes.", "A calculation may also rest on runs that weren't added for it."]}}